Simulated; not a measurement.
{"formula": "Zr3O3N2", "space_group": "Cm", "property": "point defect", "of": {"defect": "interstitial H"}, "method": {"name": "r²SCAN supercell at one k-point, searched from several starting structures in PBEsol, corrected for its size, and set against HSE06's band edges", "program": "VASP 6.6.1, with our DFT code for the band edges and the permittivity, and pydefect 0.10.1 for the correction", "known_error": "Hydrogen's levels were 0.07 eV from measured ones on average in eight semiconductors, though in wide gaps it came out deep where a shallow state is also seen; formation energies were 0.5 eV off for Schottky and Frenkel pairs, nearly all in halides, and a like calculation of neutral oxygen vacancies was 0.8 eV off."}, "notes": ["Charges from +1 to −1 were calculated, in a supercell of 80 atoms whose images lie 10.6 Å apart. There, at one mean-value k-point, away from Γ, VASP relaxed twelve defect structures with PBEsol, and then, with r²SCAN, the best at each charge that the defect held. A relaxation stops, often at its first step in the second functional, once it is predicted to gain under 4 meV more in the first or 8 meV in the second, and that gain is counted. One that runs out of steps may have up to 50 meV left. The size correction (after Kumagai and Oba) uses a static permittivity of 13 to 25 by axis.", "Only its likeliest places were calculated, so a lower one may have been missed. Only the nearest neighbours are listed, so longer bonds may be left out. HSE06 often makes so wide a gap too narrow, by a few tenths of an eV or, in the widest, by over 2 eV, so levels may lie further from one edge or both than is given, and one just inside the true gap may be missed. The edges' error also passes into the formation energies of charged states, and of those with a shallow or localised carrier.", "The remaining notes are on the crystal's structure and ground state.", "The gap in r²SCAN is typically 20 to 30% too narrow, by our tests."], "structure": {"cell": {"a": 10.599, "b": 4.053, "c": 10.655, "beta": 90.39}, "sites": [["Zr", "2a", 0, 0, 0], ["Zr", "2a", 0.0025, 0, 0.3707], ["Zr", "2a", 0.0473, 0, 0.6823], ["Zr", "2a", 0.665, 0, 0.1903], ["Zr", "2a", 0.7147, 0, 0.4939], ["Zr", "2a", 0.7173, 0, 0.8711], ["O", "2a", 0.5504, 0, 0.0058], ["O", "2a", 0.6104, 0, 0.6866], ["O", "2a", 0.8093, 0, 0.046], ["O", "2a", 0.8124, 0, 0.3187], ["O", "2a", 0.8975, 0, 0.8155], ["O", "2a", 0.9018, 0, 0.5503], ["N", "2a", 0.0934, 0, 0.1785], ["N", "2a", 0.1531, 0, 0.8607], ["N", "2a", 0.1578, 0, 0.516], ["N", "2a", 0.5596, 0, 0.3595]], "relaxed_in": "r²SCAN", "starting_structure": "a calculated one from the Materials Project"}, "values": {"host_band_gap_eV": 3.88, "stable_charges": [1, -1], "transition_levels": [{"charges": "+1/-1", "above_valence_band_eV": 2.83, "below_conduction_band_eV": 1.05}], "formation_energy_with_fermi_level_at_valence_band_top_eV": {"+1": -1.23, "-1": 4.42}, "formation_energy_with_fermi_level_in_mid_gap_eV": 0.71, "growth_for_these_energies": {"favours_the_defect": "most", "chemical_potentials_from_elements_at_0_K_eV": {"H": -0.71}, "in_equilibrium_with": ["H₂ gas at 1000 K and 1 bar"]}}, "ground_state": {"method": "r²SCAN", "program": "our DFT code", "energy_above_hull_meV_per_atom": 3, "magnetic_order": "none"}, "notes_on_the_results": {"notes": ["Aligned by the mean electrostatic potential, HSE06's valence-band top lies 0.50 eV below r²SCAN's, and its conduction-band bottom 0.30 eV above r²SCAN's, whose gap is 3.08 eV with the supercell's settings. Unless it is said below, a deep level stays put while those edges move, so its depth changes by that edge's shift.", "The level (+1/−1) takes more than one electron at once (negative U), and there the charge 0 lies 1.02 eV higher by a hydrogen-like estimate.", "At a charge of +1, it has 1 N at 1.04 Å. At a charge of −1, it has 2 Zr at 2.02 to 2.06 Å, 3 O at 2.32 to 2.35 Å and 1 N at 2.46 Å.", "H₂ is taken as no richer than at 1000 K and 1 bar, and all else is at 0 K. Steam and hydrogen's other gaseous compounds are counted only as solids at 0 K, so in a crystal that hydrogen reduces easily the true formation energy is higher. With the Fermi level less than 1.23 eV above the valence-band top its energy is below zero, so it would form until it had pushed the Fermi level back."]}, "run_times": {"this_property": ["Our DFT code, r²SCAN single point (16 atoms, 48 k-points): 8 s on 4 vCPUs (AMD EPYC).", "Our DFT code, HSE06 single point with band energies (16 atoms, 24 k-points, bands at 4 k-points): 72 s on 16 vCPUs (AMD EPYC).", "Our DFT code, r²SCAN single point with band energies (16 atoms, 98 k-points, bands at 4 k-points): 15 s on 4 vCPUs (AMD EPYC).", "Our DFT code, r²SCAN DFPT Γ-point phonons, permittivity and Born charges with their ground state (16 atoms, 48 k-points, further k-points of its own for the field's response): 48 s on 16 vCPUs (AMD EPYC).", "pydefect, finite-size charge corrections, 13 runs: 2 to 3 s each on 4 vCPUs (AMD EPYC), summing to 32 s.", "Its runs, timed or not, include those on the perfect crystal, and any on an element, but not those behind its hull of competing phases."]}}